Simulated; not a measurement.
{"formula": "Tb3InS6", "space_group": "Pnnm", "property": "surface energy and band edges", "of": {"face": "(0 1 0)", "termination": "half a plane of In, with S at 0.34 Å beneath it as cut"}, "method": {"name": "r²SCAN on a slab, with HSE06 for the band edges that are marked so", "program": "our DFT code", "known_error": "In our tests on ten faces, ionisation energies were on average 0.4 eV off in HSE06 and 0.8 in r²SCAN, and up to 1.1 and 1.7 too low (MgO), and seven faces' affinities 0.3 and 0.4 eV off on average, and up to 0.9 and 1.2; the surface energy is untested."}, "notes": ["The band edges are the crystal's own, and leave out the face's states in the gap.", "The cut leaves half of one plane on each side, and a face that ends in a whole plane can have very different values.", "The cut breaks 11.5 In–S (2.45 to 2.72 Å) and 7.7 Tb–S (2.96 Å) bonds per nm², for the two new faces together.", "The band edges leave out the 4f levels of Tb, which may really lie in the gap and set the ionisation energy or the affinity.", "The slab is bare and stoichiometric. A learned potential (PET-OMat) chose its cut and starting positions, from which r²SCAN relaxed it, with its middle held. A reconstruction may have been missed.", "The remaining notes are on the crystal's structure and ground state.", "Tb is calculated as trivalent, with its 4f electrons held in the core, so their moment and levels are left out. Its PAW file is pslibrary's, regenerated with an added f projector that was set by agreement with VASP.", "The gap in r²SCAN is typically 20 to 30% too narrow, by our tests."], "caution": "Some of these results are doubtful; see the notes after them.", "values": {"surface_energy_J_per_m2": 0.86, "ionisation_energy_eV": 6.4, "electron_affinity_eV": 5.09, "ionisation_energy_hse06_eV": 6.73, "electron_affinity_hse06_eV": 4.95, "gap_at_face_eV": 0.84, "filled_surface_states_above_valence_top_eV": 0.47, "tensile_surface_stress_averaged_over_directions_N_per_m": -0.6, "outer_atoms_move_out_from_slab_middle_A": {"In": {"least": -1.13, "greatest": -0.56}}}, "structure": {"cell": {"a": 13.525, "b": 16.493, "c": 3.856}, "sites": [["Tb", "4g", 0.2489, 0.1068, 0], ["Tb", "4g", 0.3106, 0.8539, 0], ["Tb", "4g", 0.4606, 0.2759, 0], ["In", "2a", 0, 0, 0], ["In", "2c", 0, 0.5, 0], ["S", "4g", 0.1122, 0.2536, 0], ["S", "4g", 0.1118, 0.8829, 0], ["S", "4g", 0.182, 0.7132, 0], ["S", "4g", 0.1917, 0.4796, 0], ["S", "4g", 0.4041, 0.5859, 0], ["S", "4g", 0.4798, 0.1046, 0]], "relaxed_in": "r²SCAN", "starting_structure": "a calculated one from the Materials Project", "slab": {"atoms": 160, "thickness_A": 33.0, "surface_cell": {"a": 7.71, "b": 13.53, "gamma": 90.0}}}, "ground_state": {"method": "r²SCAN", "program": "our DFT code", "energy_above_hull_meV_per_atom": 0, "magnetic_order_without_4f_moments": "none"}, "notes_on_the_results": {"notes": ["Relaxing forms new In–S bonds of 2.86 Å in place of severed ones.", "It moves S atoms by up to 1.5 Å, so the values are of a face that has rearranged, and may no longer end as it was cut.", "Another cut of this face gives 0.94 J/m².", "The remaining notes are on the crystal's structure and ground state.", "The crystal's relaxation began in space group P2_12_12 with 40 atoms in the primitive cell, and ended within 0.03 Å of the higher symmetry of space group Pnnm."]}, "run_times": {"this_property": ["The learned potential PET-OMat, first guess at the structure, which DFT may not use (40 atoms): 9 s on 4 vCPUs (AMD EPYC).", "The learned potential PET-OMat, screening and relaxations of candidate slabs, 4 runs: from 2.2 min (at most 200 atoms, 1 face) to 9.2 min (at most 128 atoms, 10 faces) on 16 vCPUs, summing to 17 min.", "Our DFT code, r²SCAN relaxation in a fixed cell, 8 runs (cell with vacuum): from 17 s (40 atoms, 5 k-points, 5 steps) to 8.4 min (160 atoms, 6 k-points, 5 steps) on 16 vCPUs, summing to 18 min.", "Our DFT code, r²SCAN single point, 21 runs: from 14 s (40 atoms, 10 k-points, cell with vacuum) to 10 min (80 atoms, 45 k-points, cell with vacuum) on 16 vCPUs, summing to 38 min.", "Our DFT code, r²SCAN single point, 2 runs (40 atoms): 61 s (4 k-points, cell with vacuum) and 76 s (18 k-points) on 4 vCPUs (Intel Xeon).", "Our DFT code, r²SCAN single point with band energies, 5 runs: from 14 s (40 atoms, 24 k-points, bands at 1 k-point) to 7.7 min (160 atoms, 12 k-points, bands at 14 k-points, cell with vacuum) on 16 vCPUs, summing to 16 min.", "Our DFT code, r²SCAN single point with band energies (40 atoms, 10 k-points, bands at 1 k-point): 44 s on 4 vCPUs (Intel Xeon).", "Our DFT code, HSE06 single point with band energies (40 atoms, 10 k-points, bands at 2 k-points): 4.7 min on 32 vCPUs (Intel Xeon).", "Our DFT code, HSE06 single point, 3 runs (40 atoms, cell with vacuum): from 9.8 min (4 k-points) to 20 min (5 k-points) on 16 vCPUs, summing to 50 min.", "Our DFT code, HSE06 single point (80 atoms, 6 k-points, cell with vacuum): 2.7 h on 32 vCPUs (Intel Xeon).", "Together these used 126 vCPU-hours.", "These runs were for 5 cuts of its faces together."]}}